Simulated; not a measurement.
{"material": "amorphous Hf₅₅Si₄₅ oxide", "nominal_atomic_percent": {"Hf": 18.33, "O": 66.67, "Si": 15.0}, "how_its_cells_were_made": "The learned potential PET-MAD-S 1.6 cooled 6 melts of about 100 atoms (starting temperature 4100 to 4500 K) at 90 to 99 K/ps, with its pressure corrected to DFT's, to 45% of their starting temperature, and then to 300 K in a few ps. VASP, in r²SCAN+rVV10 without spin, then relaxed each glass's atoms and volume at 0 K. Springs kept the hot anions from pairing. So fast a quench leaves more disorder than a real glass has, and the composition may really crystallise or unmix.", "cells": 6, "density": {"method": "The volume that VASP's r²SCAN+rVV10 gave after the learned potential's quench.", "known_error": "It was 4% from the measured density (root mean square) in 45 oxide glasses and dense films.", "g_per_cm3": 5.91}, "thermal_conductivity": {"method": "Calculated by the harmonic theory of Allen and Feldman, in r²SCAN+rVV10 without spin, by our plane-wave PAW DFT code. That relaxed each cell's atoms again at its volume, to 0.003 eV/Å, and found its force constants by perturbation theory, at 500 eV and Γ. They were interpolated to 4×4×4 wavevectors, with the long-ranged forces of the Born charges. A mode's diffusivity sums its couplings to the others by the heat flux, and we gave that sum's delta function a Gaussian's standard deviation of 1.2 to 1.3 meV, which is four spacings of the lower half of the modes. The modes have Bose–Einstein statistics, and the structure is frozen at every temperature. Anharmonicity, the long free paths of sound waves, any electrons' heat and a film's interfaces are left out.", "known_error": "It usually reads low, and it failed its check on films. For about 55 bulk oxide glasses at room temperature, it gave a median 0.8 of the measured value, and 0.65 to 1.1 for eight in ten. About a quarter of those were measured as diffusivities, which we multiplied by our own heat capacities. For 19 oxide and nitride films the median was 0.8 too, but that range was 0.5 to 1.6, and it predicted the changes between one laboratory's films no better than assuming none. In–Zn and In–Ga–Zn oxides read 0.45 to 0.75, and no oxide of Hf or Zr could be checked. Other temperatures are nearly unchecked, and the cold values can be much lower still, as Si₃N₄'s was at 100 K.", "numerical_tests": "In tests on three to fourteen oxide cells each, other k-points, a higher cutoff or HSE06 moved the value at 300 K by under 2%. Twice the atoms moved Al₂O₃'s by 2%, and SiO₂'s by −1 ± 8%. VASP's force constants, with our own sum, agreed within 3% in two cells.", "cautions": ["Some of these results are doubtful; see the notes after them."], "at_300_k_w_per_m_k": 0.605, "its_standard_error_over_the_cells": 0.01, "by_cell_at_300_k_w_per_m_k": {"1": 0.618, "2": 0.602, "3": 0.584, "4": 0.662, "5": 0.554, "6": 0.611}, "thermal_diffusivity_at_300_k_mm2_per_s": 0.287, "by_temperature_w_per_m_k": {"100 K": 0.313, "150 K": 0.421, "200 K": 0.501, "250 K": 0.56, "300 K": 0.605, "400 K": 0.666, "500 K": 0.704, "600 K": 0.728}, "notes_on_the_results": {"cautions": ["In cell 2, some interpolated modes away from Γ are imaginary, and are left out."]}}, "minimum_thermal_conductivity": {"method": "Cahill and Pohl's formula, for comparison, with the speeds of sound from Voigt's averages of VASP's r²SCAN+rVV10 elastic constants. For those a learned potential proposed how the ions follow a strain.", "known_error": "For about 75 oxides and nitrides, the value at 300 K was a median 1.0 times the measured one, and 0.7 to 1.6 for eight in ten. Such cells' Young's moduli average about a fifth under the measured ones, so the speeds are probably a tenth low.", "longitudinal_and_transverse_speeds_km_per_s": [4.41, 2.53], "at_300_k_w_per_m_k": 0.86, "at_high_temperature_w_per_m_k": 0.94}, "thermodynamics": {"method": "Our harmonic sums over the same r²SCAN+rVV10 modes of our DFT code, at constant volume.", "known_error": "They weren't checked against measurements. They leave out anharmonicity, expansion, the glass transition and the configurational entropy.", "heat_capacity_j_per_g_k": {"100 K": 0.144, "150 K": 0.216, "200 K": 0.274, "250 K": 0.32, "300 K": 0.357, "400 K": 0.408, "500 K": 0.441, "600 K": 0.462}, "vibrational_entropy_at_300_k_j_per_k_and_mole_of_atoms": 17.7, "zero_point_energy_mev_per_atom": 84.0}, "vibrations": {"method": "Our sums over the same harmonic r²SCAN+rVV10 modes and Allen–Feldman diffusivities of our DFT code, with the cells pooled. A participation ratio is 1 where all atoms share a mode's energy equally.", "known_error": "They weren't checked against measurements. In four cells of various glasses, VASP's wavenumbers agreed within about 5 cm⁻¹ (root mean square). So small a cell describes the lowest band poorly, and overstates a localised mode's participation ratio.", "columns": ["per cent of the modes", "their mean diffusivity in mm²/s", "per cent of the conductivity at 300 K", "their mean participation ratio at Γ", "per cent of the infrared intensity at Γ, by the Born charges of every cell"], "by_wavenumber_per_cm": {"0 to 100": [9.0, 0.519, 23.7, 0.21, 0.4], "100 to 200": [15.6, 0.331, 25.3, 0.31, 2.7], "200 to 300": [13.9, 0.261, 16.5, 0.37, 6.7], "300 to 400": [12.8, 0.236, 12.3, 0.34, 10.2], "400 to 500": [11.3, 0.221, 8.9, 0.31, 13.4], "500 to 600": [10.0, 0.208, 6.2, 0.27, 11.2], "600 to 700": [5.6, 0.204, 2.8, 0.2, 7.1], "700 to 800": [5.0, 0.137, 1.3, 0.15, 7.5], "800 to 900": [4.4, 0.122, 0.8, 0.1, 10.9], "900 to 1000": [5.4, 0.144, 0.9, 0.12, 12.4], "1000 to 1100": [5.0, 0.223, 1.0, 0.14, 13.4], "1100 to 1200": [1.8, 0.209, 0.3, 0.06, 3.8], "1200 to 1300": [0.1, 0.061, 0.0, 0.02, 0.2]}}, "dielectric_response": {"method": "Perturbation theory in r²SCAN+rVV10 by our DFT code, on a shifted 2×2×2 mesh, with the ions' part from the harmonic modes at Γ. One soft mode can dominate that part in a cell, so these are medians over every cell.", "known_error": "These weren't themselves checked against measurements. In 356 oxide cells both constants were a median 2% above those of a method in VASP, whose static constant erred by about 25% against measured oxides. That one was 1.6 to 1.8 times too high for five of nine films with much La or Zr, and only 0.4 to 0.6 of the four highest measured constants, those of Nb₂O₅, SrTa₂O₆, LaLuO₃ and a bismuth borate.", "electronic_dielectric_constant": 3.21, "static_dielectric_constant": 9.96, "mean_born_charges_e": {"Hf": 4.64, "O": -2.06, "Si": 3.45}}, "run_times": ["r²SCAN+rVV10 relaxation, perturbation theory with a field and Allen–Feldman sums in our DFT code, 6 runs (99 to 102 atoms): 595 to 1,153 s each on 16 vCPUs (AMD EPYC, Intel Xeon)."]}